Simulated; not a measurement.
{"formula": "SrGa2O4", "space_group": "Ama2", "property": "Raman spectrum", "method": {"name": "harmonic modes at Γ, from force constants, Born charges and Raman tensors by perturbation theory in r²SCAN, with Placzek's formula for a powder's areas at 532 nm and 300 K, off resonance", "program": "The DFT code, with our own scripts for the modes, their symmetries and their areas", "known_error": "In our tests on 40 insulators, half of 110 measured Raman lines were met within 1.4%, and nine in ten within 7%; none of those crystals had an imaginary mode at Γ."}, "notes": ["Strongest means of largest area. Widths aren't calculated, and a narrow line may stand taller.", "A mode whose frequency is imaginary or zero has no Raman strength.", "Only a few kinds of bond are examined in naming a mode's motion, so it may also stretch others.", "A negative frequency is an imaginary one.", "Stability away from Γ wasn't calculated.", "The remaining notes are on the crystal's structure and ground state.", "The gap in r²SCAN is typically 20 to 30% too narrow, by our tests."], "caution": "Some of these results are doubtful; see the notes after them.", "structure": {"cell": {"a": 8.59, "b": 8.982, "c": 5.317}, "sites": [["Sr", "4b", 0.25, 0.0053, 0], ["Ga", "8c", 0.0524, 0.1767, 0.4589], ["O", "4a", 0, 0, 0.3057], ["O", "4b", 0.25, 0.2195, 0.343], ["O", "8c", 0.0544, 0.1711, 0.8029]], "relaxed_in": "r²SCAN", "starting_structure": "a calculated one from the Open Quantum Materials Database"}, "values": {"lines_allowed_by_symmetry": 39, "strongest_line_cm-1": null, "strongest_line_percent_of_area": null, "strongest_line_efficiency_1e-9_per_cm_per_sr": null, "total_efficiency_1e-9_per_cm_per_sr": null, "lines": [{"frequency_cm-1": -49, "symmetry": "B1", "area_percent_of_strongest": null, "kinetic_energy_and_motion": "O 58%, Ga 31%"}, {"frequency_cm-1": 72, "symmetry": "B2", "area_percent_of_strongest": null, "kinetic_energy_and_motion": "O 92%"}, {"frequency_cm-1": 104, "symmetry": "A2", "area_percent_of_strongest": null, "kinetic_energy_and_motion": "Ga 74%, O 26%"}, {"frequency_cm-1": 107, "symmetry": "B2", "area_percent_of_strongest": null, "kinetic_energy_and_motion": "Sr 84%"}, {"frequency_cm-1": 118, "symmetry": "A1", "area_percent_of_strongest": null, "kinetic_energy_and_motion": "Sr 82%"}, {"frequency_cm-1": 127, "symmetry": "A2", "area_percent_of_strongest": null, "kinetic_energy_and_motion": "Sr 64%, Ga 19%, O 17%"}, {"frequency_cm-1": 136, "symmetry": "A1", "area_percent_of_strongest": null, "kinetic_energy_and_motion": "Sr 75%"}, {"frequency_cm-1": 136, "symmetry": "B1", "area_percent_of_strongest": null, "kinetic_energy_and_motion": "Sr 57%, Ga 27%, O 15%"}, {"frequency_cm-1": 142, "symmetry": "B2", "area_percent_of_strongest": null, "kinetic_energy_and_motion": "Sr 50%, Ga 27%, O 22%"}, {"frequency_cm-1": 173, "symmetry": "A2", "area_percent_of_strongest": null, "kinetic_energy_and_motion": "Ga 69%, O 17%"}, {"frequency_cm-1": 179, "symmetry": "B2", "area_percent_of_strongest": null, "kinetic_energy_and_motion": "Ga 47%, O 28%, Sr 24%"}, {"frequency_cm-1": 185, "symmetry": "A1", "area_percent_of_strongest": null, "kinetic_energy_and_motion": "O 59%, Ga 31%"}, {"frequency_cm-1": 205, "symmetry": "B1", "area_percent_of_strongest": null, "kinetic_energy_and_motion": "O 53%, Ga 47%"}, {"frequency_cm-1": 225, "symmetry": "A2", "area_percent_of_strongest": null, "kinetic_energy_and_motion": "O 75%, Sr 22%"}, {"frequency_cm-1": 227, "symmetry": "A1", "area_percent_of_strongest": null, "kinetic_energy_and_motion": "Ga 51%, O 48%"}, {"frequency_cm-1": 251, "symmetry": "A2", "area_percent_of_strongest": null, "kinetic_energy_and_motion": "Ga 80%, O 20%"}, {"frequency_cm-1": 256, "symmetry": "B2", "area_percent_of_strongest": null, "kinetic_energy_and_motion": "Ga 70%, O 26%"}, {"frequency_cm-1": 265, "symmetry": "B1", "area_percent_of_strongest": null, "kinetic_energy_and_motion": "O 76%, Ga 23%"}, {"frequency_cm-1": 269, "symmetry": "A1", "area_percent_of_strongest": null, "kinetic_energy_and_motion": "O 56%, Ga 43%"}, {"frequency_cm-1": 276, "symmetry": "B1", "area_percent_of_strongest": null, "kinetic_energy_and_motion": "Ga 82%, O 17%"}, {"frequency_cm-1": 286, "symmetry": "A1", "area_percent_of_strongest": null, "kinetic_energy_and_motion": "O 70%, Ga 30%"}, {"frequency_cm-1": 298, "symmetry": "B2", "area_percent_of_strongest": null, "kinetic_energy_and_motion": "O 79%, Ga 21%"}, {"frequency_cm-1": 336, "symmetry": "B2", "area_percent_of_strongest": null, "kinetic_energy_and_motion": "O 92%"}, {"frequency_cm-1": 413, "symmetry": "A1", "area_percent_of_strongest": null, "kinetic_energy_and_motion": "O 73%, Ga 27%"}, {"frequency_cm-1": 438, "symmetry": "B2", "area_percent_of_strongest": null, "kinetic_energy_and_motion": "O 60%, Ga 40%"}, {"frequency_cm-1": 445, "symmetry": "A2", "area_percent_of_strongest": null, "kinetic_energy_and_motion": "O 80%, Ga 20%"}, {"frequency_cm-1": 453, "symmetry": "A1", "area_percent_of_strongest": null, "kinetic_energy_and_motion": "O 74%, Ga 26%; stretches Ga–O"}, {"frequency_cm-1": 512, "symmetry": "A2", "area_percent_of_strongest": null, "kinetic_energy_and_motion": "O 85%, Ga 15%; stretches Ga–O"}, {"frequency_cm-1": 531, "symmetry": "A1", "area_percent_of_strongest": null, "kinetic_energy_and_motion": "O 90%; stretches Ga–O"}, {"frequency_cm-1": 537, "symmetry": "B1", "area_percent_of_strongest": null, "kinetic_energy_and_motion": "O 78%, Ga 22%; stretches Ga–O"}, {"frequency_cm-1": 572, "symmetry": "B2", "area_percent_of_strongest": null, "kinetic_energy_and_motion": "O 80%, Ga 20%; stretches Ga–O"}, {"frequency_cm-1": 663, "symmetry": "B1", "area_percent_of_strongest": null, "kinetic_energy_and_motion": "O 93%; stretches Ga–O"}, {"frequency_cm-1": 669, "symmetry": "A2", "area_percent_of_strongest": null, "kinetic_energy_and_motion": "O 88%; stretches Ga–O"}, {"frequency_cm-1": 678, "symmetry": "A1", "area_percent_of_strongest": null, "kinetic_energy_and_motion": "O 89%; stretches Ga–O"}, {"frequency_cm-1": 683, "symmetry": "B2", "area_percent_of_strongest": null, "kinetic_energy_and_motion": "O 92%; stretches Ga–O"}, {"frequency_cm-1": 696, "symmetry": "B1", "area_percent_of_strongest": null, "kinetic_energy_and_motion": "O 90%; stretches Ga–O"}, {"frequency_cm-1": 752, "symmetry": "B2", "area_percent_of_strongest": null, "kinetic_energy_and_motion": "O 95%; stretches Ga–O"}, {"frequency_cm-1": 778, "symmetry": "B1", "area_percent_of_strongest": null, "kinetic_energy_and_motion": "O 98%; stretches Ga–O"}, {"frequency_cm-1": 787, "symmetry": "A2", "area_percent_of_strongest": null, "kinetic_energy_and_motion": "O 92%; stretches Ga–O"}], "optical_modes_by_where_symmetry_allows_them": {"Raman": "9A2", "Raman and infrared": "10A1 + 9B1 + 11B2"}, "mean_electronic_permittivity": 3.15}, "ground_state": {"method": "r²SCAN", "program": "dft", "energy_above_hull_meV_per_atom": 28, "magnetic_order": "none"}, "notes_on_the_results": {"notes": ["By the unsettled areas, the line of largest area above 50 cm⁻¹, at 413 cm⁻¹ and of symmetry A1, has an efficiency of 41.2 × 10⁻⁹ per cm and steradian, and 22% of the area of all the transverse lines above 50 cm⁻¹. Together, they have 187 × 10⁻⁹ per cm and steradian.", "The line at 531 cm⁻¹ is 74% as strong as the strongest, so the calculation's error could make them change places.", "No strongest line or area counts as a value, since the structure is unstable as calculated.", "In the vibration at 413 cm⁻¹, with the largest move of an atom taken as 0.1 Å, the first-order changes of length include −0.01 to +0.06 Å for Ga–O (1.83 to 1.85 Å long) and −0.02 to −0.01 Å for Sr–O (2.48 to 2.70 Å long, and changing most at 2.65).", "For the three strongest lines by the unsettled areas, the sites with at least 15% of the kinetic energy are: O2 (67%) and Ga (27%) in the A1 line at 413 cm⁻¹; O3 (89%) in the A1 line at 531 cm⁻¹; O1 (72%) and Ga (26%) in the A1 line at 453 cm⁻¹. An element's sites are numbered in the structure's order.", "An imaginary frequency means that in r²SCAN the crystal would distort along that vibration. Moving the atoms along the vibration at 49i cm⁻¹ would lower the space group to Cc.", "Polar modes are given at their transverse frequencies, with only the Raman area that is scattered within about 15 cm⁻¹ of those. Their longitudinal and oblique waves scatter at other frequencies, up to 793 cm⁻¹, and are left out of the lines, the total and the shares.", "The remaining notes are on the crystal's structure and ground state.", "The crystal lies 28 meV per atom above another structure of this formula, one from the Materials Project in space group P2_1/c."]}, "run_times": {"this_property": ["r²SCAN DFPT Γ-point phonons, permittivity and Born charges with their ground state (14 atoms, 48 k-points, further k-points of its own for the field's response): 27 s on 16 vCPUs (AMD EPYC).", "r²SCAN DFPT Raman tensors and χ⁽²⁾ with their ground state (14 atoms, 18 k-points, 75-point k-mesh for the density and further k-points of its own for the field's response): 2.0 min on 16 vCPUs (Intel Xeon).", "Together these used 39 vCPU-minutes."]}}